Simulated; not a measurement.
{"formula": "NbRh3", "space_group": "Pm-3m", "property": "the elastic constants, and the bulk, shear and Young's moduli", "method": {"name": "small strains, starting from the crystal as relaxed in r²SCAN+D4", "program": "our DFT code", "run_in": "r²SCAN+D4", "as_run": ["Our DFT code strained the relaxed crystal, in r²SCAN+D4."], "in_general": "The cell is strained slightly along each independent direction, its atoms are relaxed, and the elastic constants are read from the stresses, in the ground state's own method and magnetic order. The moduli are Hill's means for a dense polycrystal at 0 K. They say how a perfect crystal gives at first, and nothing of when it yields or breaks. Our DFT code, VASP or ABINIT gives the forces and stresses, and our own scripts fit the constants to them. Outside our DFT code they also relax the atoms, and they correct VASP's stress for its cutoff."}, "notes": ["Our DFT code strained the relaxed crystal, in r²SCAN+D4."], "structure": {"cell": {"a": 3.856}, "sites": [["Nb", "1a", 0, 0, 0], ["Rh", "3c", 0, 0.5, 0.5]], "relaxed_in": "r²SCAN+D4", "starting_structure": "a measured one from the Crystallography Open Database"}, "values": {"bulk_modulus_in_GPa": 281, "shear_modulus_in_GPa": 163, "Young's_modulus_in_GPa": 410}, "notes_on_the_results": {"notes": ["Elastic constants in GPa (atoms relaxed under strains of about 2%): C₁₁ = 442, C₁₂ = 201, C₄₄ = 199.", "A polycrystal, by Hill's mean: bulk modulus 281 GPa, shear modulus 163 GPa, Young's modulus 410 GPa, Poisson's ratio 0.26.", "A scan of these strained cells with the program dftd4 found no sharp step in D4."]}, "run_times": {"this_calculation": ["Our DFT code, r²SCAN+D4 relaxation in a fixed cell for the elastic constants, 3 runs (4 atoms, 19×19×19 k-mesh, 1 step): 3 to 19 s each on 16 vCPUs, summing to 41 s.", "dftd4, D4 dispersion coefficients under strain (4 atoms): 1 s on 4 vCPUs (Intel Xeon).", "Together these used 11 vCPU-minutes."]}}